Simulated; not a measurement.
{"formula": "BiO(IO3)", "space_group": "Pca2_1", "property": "relaxed structure and ground state", "method": {"name": "B3LYP", "program": "dft", "in_general": "The crystal is relaxed with density functional theory in a plane-wave PAW code, using B3LYP, a hybrid functional that was fitted to molecules, with a fifth of exact exchange, with spin. DFT starts from a learned potential's guess (PET-MAD or PET-OMat) where that lies near the starting structure, and from the starting structure too where the guess goes far. A few collinear magnetic orders are tried wherever a moment survives, and the relaxation keeps the starting symmetry unless such an order lowers it. All this is at 0 K, for perfectly ordered crystals, without zero-point energy, spin–orbit coupling, a Hubbard U or long-range dispersion forces. Here r²SCAN relaxes each crystal first and searches its magnetic orders. B3LYP then relaxes it again on a coarser k-mesh, and its energy is corrected to the usual mesh by the change that r²SCAN shows between the two. In HSE06, where we tested it, that leaves an error of about 2 meV per atom in an insulator, and up to 20 in a metal. Where both functionals give a crystal no moments and a gap of over 0.15 eV, and r²SCAN shows that the coarser mesh displaces its structure, that is corrected in the same way.", "caveats": ["Spin–orbit coupling, which is left out, may narrow this gap. In our tests on 266 insulators with bismuth, pooled over methods from PBE and r²SCAN to hybrids and G₀W₀, it took 0.45 eV off the gap in the median, and up to 1.7."]}, "structure": {"cell": {"a": 5.812, "b": 11.418, "c": 5.891}, "sites": [["Bi", "4a", 0.0428, 0.1104, 0], ["I", "4a", 0.0019, 0.3651, 0.4583], ["O", "4a", 0.1303, 0.2252, 0.3593], ["O", "4a", 0.1524, 0.7045, 0.1905], ["O", "4a", 0.204, 0.0141, 0.7006], ["O", "4a", 0.2601, 0.4327, 0.1082]], "relaxed_in": "B3LYP", "starting_structure": "a measured one from the Crystallography Open Database", "before_relaxation": {"space_group": "Pca2_1", "cell": {"a": 5.658, "b": 11.039, "c": 5.748}, "sites": [["Bi", "4a", 0.0209, 0.1104, 0], ["I", "4a", 0.0023, 0.3671, 0.4755], ["O", "4a", 0.1206, 0.2196, 0.3801], ["O", "4a", 0.152, 0.7021, 0.2179], ["O", "4a", 0.2336, 0.0032, 0.7279], ["O", "4a", 0.2474, 0.4328, 0.1276]]}}, "values": {"volume_Å3_per_atom": 16.29, "density_g_per_cm3": 6.79, "formation_energy_eV_per_atom": -0.638, "band_gap_eV": 4.29, "least_direct_gap_eV": 4.44, "magnetic_order": "none"}, "measured": ["Measured at an unlisted temperature: a = 5.658 Å, b = 11.039 Å and c = 5.748 Å (Nguyen et al., Journal of the American Chemical Society, 2011; COD 4106584). The relaxed volume is 8.9% larger. In the measured cell, the relaxed fractional coordinates put every atom within 0.22 Å of its measured place."], "notes_on_the_results": {"notes": ["Relaxed BiO(IO₃): space group Pca2_1, 24 atoms in the primitive cell, 16.29 Å³ per atom, 6.79 g/cm³", "Neighbours: Bi has 7 O (5 at 2.18 to 2.54 and 2 at 3.00 to 3.01 Å) [1 more O at 3.30 Å]. I has 3 O (1 at 1.81, 1 at 1.82 and 1 at 1.86 Å) [IO₃ trigonal pyramid]. O1 has 1 I at 1.86 Å and 2 Bi at 2.45 and 2.54 Å. O2 has 1 I at 1.82 Å and 1 Bi at 3.01 Å (I–O–Bi 125°). O3 has 4 Bi (3 at 2.18 to 2.34 and 1 at 3.00 Å). O4 has 1 I at 1.81 Å. The shortest Bi–Bi distance is 3.81 Å.", "The strongest bonds, judged by their lengths, form layers, and the shortest contact between those is I–O at 2.90 Å.", "Formation energy: −0.638 eV per atom, from rhombohedral Bi (space group R-3m), solid I₂ (space group Cmce) and O₂ molecules.", "Magnetism: no moments.", "r²SCAN had relaxed the crystal to 15.07 Å³ per atom.", "Band gap (B3LYP): 4.29 eV, indirect, from the zone-boundary point k = (0.5, 0.5, 0) to the zone-boundary point k = (0, 0.5, 0). The least direct gap is 4.44 eV, at the zone-boundary point k = (0, 0.5, 0). Spin–orbit coupling, which is left out, may narrow this gap. In our tests on 266 insulators with bismuth, pooled over methods from PBE and r²SCAN to hybrids and G₀W₀, it took 0.45 eV off the gap in the median, and up to 1.7. On this structure r²SCAN's gap is 3.11 eV, and its least direct gap is 3.30 eV. Here k is in the reciprocal axes of the conventional cell."]}, "run_times": {"this_calculation": ["r²SCAN single point, 2 runs (24 atoms): 13 s (18 k-points) and 30 s (24 k-points, spin-polarised) on 4 vCPUs (AMD EPYC).", "r²SCAN single point (24 atoms, 100 k-points): 10 s on 16 vCPUs (AMD EPYC).", "r²SCAN relaxation, 2 runs (24 atoms): 18 s (24 k-points, 11 steps) and 19 s (100 k-points, 2 steps) on 16 vCPUs.", "B3LYP relaxation (24 atoms, 18 k-points, 9 steps): 2.0 min on 16 vCPUs (Intel Xeon).", "r²SCAN single point with band energies, 2 runs (24 atoms, 24 k-points): 10 s (bands at 30 k-points) and 24 s (bands at 57 k-points) on 16 vCPUs.", "r²SCAN single point with band energies (24 atoms, 24 k-points, bands at 6 k-points): 16 s on 4 vCPUs (AMD EPYC).", "B3LYP single point with band energies (24 atoms, 18 k-points, bands at 4 k-points): 46 s on 16 vCPUs (Intel Xeon).", "Together these used 70 vCPU-minutes."]}}